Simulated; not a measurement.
{"formula": "KMo3O9", "space_group": "C2/m", "property": "relaxed structure and ground state", "method": {"name": "BEEF-vdW", "program": "VASP 6.6.1", "in_general": "The crystal is relaxed with density functional theory in VASP, a plane-wave PAW code, using BEEF-vdW, a nonlocal van der Waals functional that was trained on molecules, solids and surfaces, with spin. DFT starts from a learned potential's guess (PET-MAD or PET-OMat) where that lies near the starting structure, and from the starting structure too where the guess goes far. A few collinear magnetic orders are tried wherever a moment survives, and the relaxation keeps the starting symmetry unless such an order lowers it. All this is at 0 K, for perfectly ordered crystals, without zero-point energy, spin–orbit coupling or a Hubbard U. VASP gives the energies, forces and stresses, and our own optimiser moves the atoms and the cell, with the stress corrected for the finite cutoff."}, "values": {"volume_Å3_per_atom": 14.79, "density_g_per_cm3": 4.07, "formation_energy_eV_per_atom": -2.022, "band_gap_eV": 0.63, "least_direct_gap_eV": 0.65, "magnetic_order": "none"}, "structure": {"cell": {"a": 15.368, "b": 7.687, "c": 6.521, "beta": 93.15}, "sites": [["K", "4i", 0.1917, 0, 0.8324], ["Mo", "4i", 0.3766, 0, 0.3675], ["Mo", "8j", 0.058, 0.2406, 0.2645], ["O", "4g", 0, 0.2417, 0], ["O", "4i", 0.0352, 0, 0.2953], ["O", "4i", 0.2803, 0, 0.4873], ["O", "4i", 0.3476, 0, 0.1107], ["O", "4i", 0.4609, 0, 0.6986], ["O", "8j", 0.082, 0.2647, 0.5824], ["O", "8j", 0.1627, 0.2329, 0.1977]], "relaxed_in": "BEEF-vdW", "starting_structure": "a measured one from the Crystallography Open Database", "before_relaxation": {"space_group": "C2/m", "cell": {"a": 14.299, "b": 7.737, "c": 6.394, "beta": 92.62}, "sites": [["K", "4i", 0.183, 0, 0.8351], ["Mo", "4i", 0.377, 0, 0.3594], ["Mo", "8j", 0.0601, 0.2396, 0.269], ["O", "4g", 0, 0.2415, 0], ["O", "4i", 0.0401, 0, 0.2951], ["O", "4i", 0.2739, 0, 0.4824], ["O", "4i", 0.3473, 0, 0.0967], ["O", "4i", 0.4615, 0, 0.6897], ["O", "8j", 0.0835, 0.2622, 0.5911], ["O", "8j", 0.1726, 0.2412, 0.2037]]}}, "measured": ["Measured at an unlisted temperature: a = 14.299 Å, b = 7.737 Å, c = 6.394 Å and β = 92.62° (Zeitschrift für Naturforschung B 32, 365, 1977; COD 7221173). The relaxed volume is 8.8% larger. In the measured cell, the relaxed fractional coordinates put every atom within 0.16 Å of its measured place."], "notes_on_the_results": {"notes": ["Relaxed KMo₃O₉: space group C2/m, 26 atoms in the primitive cell, 14.79 Å³ per atom, 4.07 g/cm³", "Neighbours: K has 8 O at 2.69 to 3.06 Å [1 more O at 3.54 Å]. Mo1 has 6 O (2 at 1.71, 2 at 1.94 and 2 at 2.46 to 2.56 Å, the nearest two 105° apart) [MoO₆ octahedron, uneven bonds, angles 71 to 105°]. Mo2 has 6 O (1 at 1.69, 4 at 1.90 to 2.09 and 1 at 2.43 Å) [MoO₆ octahedron, uneven bonds, angles 72 to 102°]. O1 and O2 have 2 Mo at 1.90 Å (155 to 180° apart). O3 and O4 have 1 Mo at 1.71 Å and 1 K at 2.69 to 2.92 Å. O5 has 4 Mo (2 at 2.03, 1 at 2.46 and 1 at 2.56 Å, the nearest two 158° apart). O6 has 3 Mo (1 at 1.94, 1 at 2.09 and 1 at 2.43 Å, the nearest two 107° apart) and 1 K at 3.06 Å. O7 has 1 Mo at 1.69 Å and 2 K at 3.03 and 3.05 Å. The shortest Mo–Mo distance is 3.24 Å.", "Formation energy: −2.022 eV per atom, from bcc K (space group Im-3m), bcc Mo (space group Im-3m) and O₂ molecules.", "Magnetism: no moments. No lower state came from starting with parallel or opposed spins.", "Band gap (BEEF-vdW): 0.63 eV, indirect, from the zone-boundary point k = (0.5, 0.5, 0) to a point near k = (0.25, 0.5, −0.27). At their nearest, the two edges' k-points lie 0.28 Å⁻¹ apart. The least direct gap is 0.65 eV, at the zone-boundary point k = (0.5, 0.5, 0). Here k is in the reciprocal axes of the conventional cell."]}, "run_times": {"this_calculation": ["The learned potential PET-MAD, first guess at the structure, which DFT may not use (26 atoms): 11 s on 4 vCPUs (Intel Xeon).", "VASP, BEEF-vdW single point, 5 runs (26 atoms): from 2.3 min (24 k-points, light settings) to 5.9 min (64 k-points) on 32 vCPUs (AMD EPYC), summing to 16 min.", "The learned potential PET-OMat, finite-difference Hessian to precondition DFT's relaxation (26 atoms): 11 s on 4 vCPUs (AMD EPYC).", "VASP, BEEF-vdW relaxation (26 atoms, 30 k-points, 5 steps): 10 min on 32 vCPUs (AMD EPYC).", "VASP, BEEF-vdW single point with band energies (26 atoms, 60 k-points, bands at 163 k-points): 17 min on 32 vCPUs (AMD EPYC).", "Together these used 23 vCPU-hours."]}}